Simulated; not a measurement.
{"material": "amorphous SiO₂/largely crystalline HfO₂ with an oxide layer of 75% Zr and 25% Hg", "family": "dipole layers between amorphous silica and largely crystalline hafnia", "design": {"dopant": "Zr", "codopant": "Hg", "share": 25}, "added_cations_1e14_per_cm2": {"Hg": 1.81, "Zr": 5.44}, "method": "Learned potentials made this structure. NEP89 quenched the two films, and PET-MAD relaxed them, and then, with every mass set to 25 u, melted the middle of the stack at 5000 K, held it at 3200 K for 4.5 ps, cooled it to 1400 K in 9 ps and then to 100 K, and relaxed it. r²SCAN at 500 eV (PAW, Γ point, dipole correction) then relaxed it for up to 12 steps, towards 0.12 eV/Å. Atoms tagged 0 stayed where the potentials put them, and those tagged 2 moved as one body. The undoped stacks' and crystalline oxides' values were calculated beforehand in the DFT code, with the same PAW files. A threshold shift is the vacuum step of a blank, which is the same stack with a layer of HfO₂, less this stack's.", "check_against_measurements": "This method missed its check: for six elements, differences between mean shifts were 0.32 V off, where 0.25 was allowed and predicting no change gives 0.44. That supports a large change's direction, and not its size. The other quantities are unchecked. No measured shift was compared for Hg. No measured shift was compared for Zr.", "limits": "There is no silicon channel, gate metal or fixed charge, and the layer was put at the interface by hand. The potentials have no explicit long-range electrostatics. PET-MAD's energies favour large dipoles more than r²SCAN's do, so it probably exaggerates differences between layers. The slab's free faces can set its gap. The melt's height is fixed by an assumed volume for each oxide, which the added thickness mostly repeats.", "note": "This is one small glass. Its step scatters from glass to glass by 0.6 to 1.2 V, depending on the layer, so only the mean of many is a prediction. A state's shares are as the DFT code divides it among the atoms, and another division would give other shares.", "zero_of_the_shifts": "The blank only adds HfO₂ to HfO₂, which should shift nothing, yet its vacuum step lies 0.26 ± 0.05 V from that of the stack with no layer, for an unknown cause. So the zero of these shifts is unsure by about that much, and those from the blank were mostly more negative than the measured ones.", "threshold_shift_of_all_cells_V": {"mean": -0.465, "standard_error": 0.078, "cells": 104, "mean_from_the_stack_with_no_layer": -0.166}, "left_out_of_the_mean_because": "the gap was under 0.2 eV", "r2SCAN": {"vacuum_step_hafnia_less_silica_eV": -1.531, "slab_gap_eV": 0.08, "highest_filled_state_shares": {"Si": 0.01, "O": 0.77, "Hf": 0.02, "Hg": 0.19, "Zr": 0.01}, "lowest_empty_state_shares": {"Si": 0.01, "O": 0.89, "Hf": 0.02, "Hg": 0.07, "Zr": 0.01}, "threshold_shift_V": -0.491, "largest_force_left_eV_per_angstrom": 0.102, "dopants": {"Hg": {"effective_coordination_number": 1.62, "oxygen_bond_angstrom": 2.23, "share_of_its_oxygens_on_Si": 1.0, "share_of_its_oxygens_on_Hf": 0.33}, "Zr": {"effective_coordination_number": 5.51, "oxygen_bond_angstrom": 2.086, "share_of_its_oxygens_on_Si": 0.29, "share_of_its_oxygens_on_Hf": 0.74}}, "Si_O_Si_bridges": 41, "oxygens_on_one_Si": 14, "O_O_bonds": 0}, "structure_from_the_learned_potentials": {"cell_angstrom": [10.5, 10.5, 29.0], "elements": "Si O Si O Si O Si Si O O O Si O Si O O O Si O O O O Si O Si O O O O Si O O O O O O Si Si Si Si Si O O O O O Si O O O O O O O O O Si O O O Si Si O O O Si O Si O O Si Si O O Hf Hf O O Hf O Hf O O O O Hf Hf O Hf O Hf O O Hf O O O O O Hf O Hf O O O O Hf O O O O Hf O O Hf O O Hf Hf O O Hf O Hf Hf O Hf O O O Hf O O O Hf O O O O O O Hf Hf O Hg O Hg O O Zr O Zr O O O Zr O O O O Zr Zr O O Zr O", "tags": "0101000011111101111111011001100100101110100001111000001000010100110100101212211221211221122211122111212111112212111122111222121212212212221212221111111111111111111111", "positions_angstrom": [[3.743, 9.258, 7.324], [3.897, 1.981, 10.936], [0.996, 9.025, 6.483], [2.774, 4.015, 9.619], [5.669, 6.847, 7.49], [3.729, 0.395, 7.538], [1.188, 6.043, 6.163], [9.689, 3.949, 5.932], [5.74, 3.103, 12.976], [2.588, 7.869, 12.631], [8.485, 4.185, 12.417], [8.773, 1.275, 9.431], [3.486, 5.594, 13.725], [1.582, 4.092, 10.702], [6.398, 7.084, 8.915], [8.414, 6.415, 13.974], [3.959, 2.514, 14.688], [7.716, 5.589, 12.716], [0.222, 4.552, 9.956], [9.31, 0.122, 10.437], [6.163, 5.622, 13.134], [1.46, 2.539, 11.232], [3.985, 4.706, 6.285], [10.172, 2.123, 12.982], [2.462, 1.232, 11.141], [5.349, 4.508, 5.359], [6.988, 3.467, 7.192], [8.902, 2.546, 10.442], [2.457, 0.15, 12.368], [10.188, 5.199, 8.598], [9.614, 4.097, 7.559], [9.372, 8.671, 12.362], [8.946, 6.193, 8.882], [3.477, 3.138, 6.523], [1.884, 5.29, 11.755], [4.702, 2.614, 8.605], [6.422, 1.716, 13.34], [9.618, 9.086, 10.842], [4.217, 3.31, 9.981], [4.295, 1.884, 7.22], [8.883, 2.635, 12.096], [2.595, 9.152, 6.175], [4.532, 5.652, 7.535], [8.241, 4.316, 5.226], [0.747, 9.041, 8.093], [5.177, 4.446, 10.531], [2.212, 6.276, 13.03], [8.463, 8.427, 9.893], [0.714, 8.684, 10.504], [8.18, 1.117, 6.188], [0.695, 7.567, 5.816], [9.844, 1.242, 8.198], [0.072, 10.287, 5.994], [0.232, 5.026, 5.346], [2.093, 0.283, 9.838], [2.716, 5.594, 5.76], [6.854, 4.629, 6.041], [5.634, 1.477, 6.408], [7.288, 1.22, 8.599], [7.76, 1.533, 12.494], [9.772, 1.103, 6.546], [10.373, 2.393, 14.608], [5.046, 8.304, 6.988], [3.22, 8.6, 8.717], [7.709, 6.349, 11.236], [7.843, 6.962, 9.747], [6.85, 6.189, 6.551], [1.74, 9.266, 9.358], [0.929, 5.877, 7.774], [10.278, 2.436, 5.748], [2.371, 9.347, 13.404], [7.044, 1.832, 7.103], [9.403, 7.855, 16.013], [2.51, 2.967, 21.761], [4.682, 1.159, 18.314], [1.261, 6.458, 23.347], [5.364, 4.713, 23.771], [6.583, 4.765, 15.566], [7.754, 10.003, 19.676], [0.114, 4.709, 23.774], [1.262, 2.961, 23.347], [1.076, 8.197, 19.79], [7.759, 2.96, 21.761], [6.458, 8.382, 19.274], [4.041, 4.544, 16.317], [9.173, 8.209, 22.243], [6.511, 2.961, 23.348], [8.715, 2.502, 17.983], [2.108, 2.962, 19.688], [0.117, 8.209, 23.768], [3.924, 8.213, 22.243], [5.038, 9.962, 21.958], [3.534, 3.023, 18.291], [4.965, 4.395, 14.314], [5.624, 10.457, 16.892], [0.116, 1.211, 23.77], [7.758, 6.464, 21.761], [8.845, 1.232, 20.199], [3.694, 4.824, 20.071], [7.763, 6.505, 16.151], [2.557, 4.714, 23.719], [4.84, 4.753, 18.313], [10.287, 6.457, 21.958], [1.002, 9.826, 17.852], [6.384, 4.613, 19.822], [1.105, 1.208, 19.532], [10.373, 1.08, 17.794], [3.837, 9.734, 18.361], [10.289, 2.961, 21.957], [2.508, 9.96, 21.76], [1.144, 4.722, 19.876], [9.174, 4.709, 22.244], [8.955, 10.04, 18.08], [6.361, 1.026, 19.569], [2.295, 9.857, 19.607], [0.892, 3.147, 17.801], [7.808, 1.214, 23.719], [1.26, 9.959, 23.344], [7.447, 6.423, 19.621], [3.607, 1.188, 20.114], [3.574, 9.534, 14.474], [9.174, 1.212, 22.243], [5.366, 1.211, 23.773], [6.51, 6.462, 23.346], [7.473, 2.813, 19.586], [2.558, 8.211, 23.718], [2.348, 6.529, 19.607], [2.558, 1.213, 23.712], [3.538, 8.159, 20.248], [7.805, 4.712, 23.716], [3.924, 4.712, 22.244], [8.91, 4.7, 19.936], [7.809, 8.212, 23.719], [7.758, 9.963, 21.762], [10.185, 4.808, 18.293], [5.037, 2.962, 21.959], [2.508, 6.462, 21.761], [5.366, 8.214, 23.77], [3.787, 6.63, 18.125], [10.285, 9.96, 21.957], [3.291, 1.179, 16.683], [3.926, 1.211, 22.242], [6.512, 9.962, 23.348], [5.037, 6.463, 21.956], [5.325, 8.861, 12.195], [8.92, 8.259, 20.125], [4.982, 6.44, 11.214], [0.962, 9.296, 14.15], [8.843, 4.79, 16.773], [5.191, 8.188, 17.7], [8.955, 3.096, 14.868], [7.614, 3.154, 16.251], [0.869, 6.412, 13.904], [1.202, 3.274, 14.858], [6.078, 2.945, 17.882], [10.065, 7.87, 14.108], [6.3, 6.181, 17.897], [6.293, 7.894, 16.092], [5.54, 0.34, 13.235], [8.729, 6.739, 18.149], [4.643, 0.56, 15.222], [2.685, 3.057, 16.189], [6.576, 1.747, 15.01], [0.844, 6.43, 18.002], [10.204, 8.248, 18.224], [10.443, 1.239, 15.806]]}, "structure_after_r2SCAN": {"cell_angstrom": [10.5, 10.5, 29.0], "elements": "Si O Si O Si O Si Si O O O Si O Si O O O Si O O O O Si O Si O O O O Si O O O O O O Si Si Si Si Si O O O O O Si O O O O O O O O O Si O O O Si Si O O O Si O Si O O Si Si O O Hf Hf O O Hf O Hf O O O O Hf Hf O Hf O Hf O O Hf O O O O O Hf O Hf O O O O Hf O O O O Hf O O Hf O O Hf Hf O O Hf O Hf Hf O Hf O O O Hf O O O Hf O O O O O O Hf Hf O Hg O Hg O O Zr O Zr O O O Zr O O O O Zr Zr O O Zr O", "tags": "0101000011111101111111011001100100101110100001111000001000010100110100101212211221211221122211122111212111112212111122111222121212212212221212221111111111111111111111", "positions_angstrom": [[3.743, 9.258, 7.324], [3.801, 1.903, 10.89], [0.996, 9.025, 6.483], [2.699, 3.936, 9.592], [5.669, 6.847, 7.49], [3.729, 0.395, 7.538], [1.188, 6.043, 6.163], [9.689, 3.949, 5.932], [5.201, 3.046, 12.813], [2.362, 7.884, 12.503], [8.26, 4.169, 12.407], [8.752, 1.287, 9.401], [3.224, 5.755, 13.777], [1.518, 4.05, 10.684], [6.398, 7.084, 8.915], [8.095, 6.423, 13.892], [3.629, 2.497, 14.558], [7.48, 5.574, 12.623], [0.167, 4.538, 9.967], [9.264, 0.161, 10.446], [5.889, 5.506, 12.952], [1.378, 2.526, 11.277], [3.985, 4.706, 6.285], [9.867, 2.02, 12.87], [2.348, 1.204, 11.137], [5.349, 4.508, 5.359], [6.988, 3.467, 7.192], [8.798, 2.591, 10.374], [2.286, 0.156, 12.391], [10.188, 5.199, 8.598], [9.614, 4.097, 7.559], [9.207, 8.692, 12.298], [8.946, 6.193, 8.882], [3.477, 3.138, 6.523], [1.886, 5.266, 11.691], [4.702, 2.614, 8.605], [6.036, 1.7, 13.147], [9.562, 9.112, 10.794], [4.132, 3.234, 9.961], [4.295, 1.884, 7.22], [8.628, 2.636, 11.997], [2.595, 9.152, 6.175], [4.532, 5.652, 7.535], [8.241, 4.316, 5.226], [0.747, 9.041, 8.093], [5.101, 4.385, 10.512], [1.984, 6.319, 12.937], [8.44, 8.446, 9.824], [0.65, 8.686, 10.494], [8.18, 1.117, 6.188], [0.695, 7.567, 5.816], [9.844, 1.242, 8.198], [0.072, 10.287, 5.994], [0.232, 5.026, 5.346], [2.031, 0.262, 9.836], [2.716, 5.594, 5.76], [6.854, 4.629, 6.041], [5.634, 1.477, 6.408], [7.288, 1.22, 8.599], [7.37, 1.645, 12.286], [9.772, 1.103, 6.546], [10.046, 2.293, 14.488], [5.046, 8.304, 6.988], [3.22, 8.6, 8.717], [7.597, 6.366, 11.191], [7.834, 6.974, 9.712], [6.85, 6.189, 6.551], [1.718, 9.241, 9.358], [0.929, 5.877, 7.774], [10.278, 2.436, 5.748], [2.148, 9.306, 13.348], [7.044, 1.832, 7.103], [9.021, 7.855, 15.911], [1.94, 2.912, 21.552], [4.224, 1.118, 18.171], [0.691, 6.404, 23.138], [4.795, 4.658, 23.562], [6.176, 4.754, 15.386], [7.231, 9.954, 19.471], [-0.455, 4.655, 23.565], [0.692, 2.906, 23.138], [0.547, 8.134, 19.615], [7.19, 2.905, 21.552], [5.937, 8.332, 19.042], [3.579, 4.475, 16.154], [8.603, 8.154, 22.034], [5.942, 2.906, 23.139], [8.304, 2.516, 17.811], [1.622, 2.942, 19.488], [-0.453, 8.155, 23.559], [3.354, 8.158, 22.034], [4.469, 9.908, 21.749], [3.09, 2.947, 18.105], [4.573, 4.406, 14.223], [5.224, 10.392, 16.769], [-0.453, 1.156, 23.561], [7.189, 6.409, 21.552], [8.325, 1.178, 19.975], [3.12, 4.745, 19.855], [7.361, 6.503, 15.98], [1.988, 4.66, 23.51], [4.354, 4.705, 18.16], [9.717, 6.403, 21.749], [0.512, 9.768, 17.69], [5.838, 4.576, 19.646], [0.595, 1.186, 19.327], [9.904, 1.019, 17.652], [3.344, 9.662, 18.148], [9.72, 2.906, 21.748], [1.938, 9.906, 21.551], [0.583, 4.666, 19.692], [8.604, 4.654, 22.035], [8.466, 10.01, 17.883], [5.854, 0.991, 19.396], [1.76, 9.811, 19.401], [0.487, 3.135, 17.584], [7.239, 1.16, 23.51], [0.69, 9.905, 23.136], [6.93, 6.382, 19.426], [3.075, 1.114, 19.893], [3.36, 9.395, 14.423], [8.604, 1.157, 22.034], [4.796, 1.156, 23.564], [5.94, 6.407, 23.137], [6.992, 2.787, 19.414], [1.989, 8.156, 23.509], [1.787, 6.453, 19.388], [1.988, 1.158, 23.504], [2.994, 8.123, 19.991], [7.236, 4.658, 23.507], [3.354, 4.658, 22.035], [8.356, 4.63, 19.718], [7.239, 8.157, 23.51], [7.188, 9.908, 21.553], [9.684, 4.75, 18.104], [4.468, 2.907, 21.75], [1.939, 6.407, 21.552], [4.797, 8.159, 23.561], [3.293, 6.564, 17.942], [9.715, 9.905, 21.748], [2.917, 1.119, 16.441], [3.356, 1.156, 22.033], [5.942, 9.907, 23.139], [4.468, 6.408, 21.747], [5.076, 8.876, 11.97], [8.369, 8.204, 19.901], [4.796, 6.414, 11.078], [0.744, 9.236, 14.101], [8.444, 4.747, 16.485], [4.714, 8.106, 17.451], [8.553, 2.792, 14.791], [7.197, 3.145, 16.121], [0.57, 6.402, 13.697], [0.777, 3.329, 14.694], [5.641, 2.902, 17.681], [9.795, 7.868, 14.03], [5.808, 6.134, 17.686], [5.872, 7.852, 15.868], [5.229, 0.287, 13.057], [8.259, 6.633, 17.966], [4.346, 0.495, 15.072], [2.193, 2.994, 16.054], [6.159, 1.755, 14.806], [0.354, 6.369, 17.804], [9.684, 8.198, 18.048], [10.28, 1.165, 15.669]]}, "run_times": ["melt and quench of 2 cells with the learned potential PET-MAD, 64 runs (166 atoms): 2,075 to 6,027 s each on 4 vCPUs (AMD EPYC, Intel Xeon).", "r²SCAN relaxation, 120 runs (166 atoms): 161 to 1,134 s each on 16 vCPUs (AMD EPYC, Intel Xeon).", "HSE06 single point, 3 runs (166 atoms): 475 to 554 s each on 16 vCPUs (AMD EPYC)."]}